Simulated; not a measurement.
{"formula": "Ag3NiF7", "space_group": "C2/m", "property": "infrared spectrum", "method": {"name": "PBEsol+U (U = 5 eV on Ag and 6.2 eV on Ni), from the harmonic vibrations at Γ and the Born charges", "program": "dft", "known_error": "In our tests of r²SCAN on 200 measured infrared and Raman lines of 41 crystals, half of the frequencies were within 1.6% and nine in ten within 7%, soft ones worst, but no intensity was compared with a measurement; none of those tests was on a magnet or was in PBEsol+U."}, "notes": ["By symmetry, the optical modes are 6Ag + 6Bg, seen in Raman spectra alone; and 7Au + 11Bu, seen in infrared spectra alone.", "Only a few kinds of bond are examined in naming a mode's motion, so it may also stretch others.", "The lines are at their harmonic, transverse frequencies, and a negative one is imaginary. Stability away from Γ wasn't calculated. Intensities are areas, averaged over directions and for a mole of the formula as it's written. A relative one has the largest as 100, and is null where symmetry forbids the line. Brackets give the direction of the field that is absorbed. Only the main shares of the kinetic energy are given.", "The remaining notes are on the crystal's structure and ground state.", "r²SCAN+U can choose the wrong magnetic order, or give one to a crystal that really has none."], "caution": "Some of these results are doubtful; see the notes after them.", "structure": {"cell": {"a": 7.875, "b": 6.911, "c": 6.232, "beta": 119.62}, "sites": [["Ag", "2a", 0, 0, 0], ["Ag", "4h", 0, 0.3045, 0.5], ["Ni", "2b", 0, 0.5, 0], ["F", "2c", 0, 0, 0.5], ["F", "4i", 0.2868, 0, 0.0803], ["F", "8j", 0.1112, 0.2891, 0.2467]], "relaxed_in": "r²SCAN+U (U = 2.4 eV on Ni)", "starting_structure": "a calculated one from the Alexandria database"}, "values": {"infrared_active_lines": 18, "strongest_line_cm-1": null, "as_calculated_for_the_unstable_structure": {"strongest_line_cm-1": 380, "its_intensity_km_per_mol": 583, "total_intensity_km_per_mol": 2494, "highest_polar_longitudinal_frequency_cm-1": 516, "lines": [{"frequency_cm-1": -43, "symmetry": "Bu (⊥ b)", "relative_intensity": 9, "raman_active": false, "kinetic_energy": "F 70%, Ag 29%"}, {"frequency_cm-1": -20, "symmetry": "Bg", "relative_intensity": null, "raman_active": true, "kinetic_energy": "F 80%, Ag 20%", "motion": "stretches Ag–F"}, {"frequency_cm-1": 61, "symmetry": "Bg", "relative_intensity": null, "raman_active": true, "kinetic_energy": "Ag 86%"}, {"frequency_cm-1": 67, "symmetry": "Bu (⊥ b)", "relative_intensity": 14, "raman_active": false, "kinetic_energy": "Ag 61%, F 31%"}, {"frequency_cm-1": 80, "symmetry": "Au (∥ b)", "relative_intensity": 0, "raman_active": false, "kinetic_energy": "Ag 69%, F 21%"}, {"frequency_cm-1": 86, "symmetry": "Bu (⊥ b)", "relative_intensity": 0, "raman_active": false, "kinetic_energy": "F 65%, Ag 19%, Ni 17%"}, {"frequency_cm-1": 87, "symmetry": "Bg", "relative_intensity": null, "raman_active": true, "kinetic_energy": "F 69%, Ag 31%"}, {"frequency_cm-1": 107, "symmetry": "Bu (⊥ b)", "relative_intensity": 3, "raman_active": false, "kinetic_energy": "Ag 48%, F 46%"}, {"frequency_cm-1": 152, "symmetry": "Au (∥ b)", "relative_intensity": 2, "raman_active": false, "kinetic_energy": "F 53%, Ag 41%"}, {"frequency_cm-1": 157, "symmetry": "Bg", "relative_intensity": null, "raman_active": true, "kinetic_energy": "F 55%, Ag 45%"}, {"frequency_cm-1": 157, "symmetry": "Bu (⊥ b)", "relative_intensity": 9, "raman_active": false, "kinetic_energy": "Ag 54%, F 32%"}, {"frequency_cm-1": 160, "symmetry": "Ag", "relative_intensity": null, "raman_active": true, "kinetic_energy": "F 80%, Ag 20%"}, {"frequency_cm-1": 185, "symmetry": "Ag", "relative_intensity": null, "raman_active": true, "kinetic_energy": "Ag 77%, F 23%"}, {"frequency_cm-1": 187, "symmetry": "Bu (⊥ b)", "relative_intensity": 6, "raman_active": false, "kinetic_energy": "F 77%"}, {"frequency_cm-1": 198, "symmetry": "Au (∥ b)", "relative_intensity": 0, "raman_active": false, "kinetic_energy": "F 59%, Ni 25%, Ag 15%"}, {"frequency_cm-1": 220, "symmetry": "Ag", "relative_intensity": null, "raman_active": true, "kinetic_energy": "F 100%"}, {"frequency_cm-1": 223, "symmetry": "Bu (⊥ b)", "relative_intensity": 18, "raman_active": false, "kinetic_energy": "F 74%, Ni 21%", "motion": "stretches Ag–F"}, {"frequency_cm-1": 230, "symmetry": "Au (∥ b)", "relative_intensity": 38, "raman_active": false, "kinetic_energy": "F 88%"}, {"frequency_cm-1": 270, "symmetry": "Ag", "relative_intensity": null, "raman_active": true, "kinetic_energy": "F 98%", "motion": "stretches Ag–F"}, {"frequency_cm-1": 273, "symmetry": "Bu (⊥ b)", "relative_intensity": 6, "raman_active": false, "kinetic_energy": "Ni 55%, F 26%, Ag 19%"}, {"frequency_cm-1": 286, "symmetry": "Au (∥ b)", "relative_intensity": 6, "raman_active": false, "kinetic_energy": "F 92%", "motion": "stretches Ag–F"}, {"frequency_cm-1": 302, "symmetry": "Bg", "relative_intensity": null, "raman_active": true, "kinetic_energy": "F 95%"}, {"frequency_cm-1": 330, "symmetry": "Bu (⊥ b)", "relative_intensity": 67, "raman_active": false, "kinetic_energy": "F 73%, Ag 18%", "motion": "stretches Ag–F"}, {"frequency_cm-1": 347, "symmetry": "Bg", "relative_intensity": null, "raman_active": true, "kinetic_energy": "F 87%", "motion": "stretches Ag–F"}, {"frequency_cm-1": 374, "symmetry": "Bu (⊥ b)", "relative_intensity": 61, "raman_active": false, "kinetic_energy": "F 68%, Ni 30%", "motion": "stretches Ni–F"}, {"frequency_cm-1": 380, "symmetry": "Au (∥ b)", "relative_intensity": 100, "raman_active": false, "kinetic_energy": "F 69%, Ni 30%", "motion": "stretches Ni–F"}, {"frequency_cm-1": 389, "symmetry": "Ag", "relative_intensity": null, "raman_active": true, "kinetic_energy": "F 100%", "motion": "stretches Ni–F and Ag–F"}, {"frequency_cm-1": 410, "symmetry": "Au (∥ b)", "relative_intensity": 13, "raman_active": false, "kinetic_energy": "F 91%", "motion": "stretches Ag–F"}, {"frequency_cm-1": 448, "symmetry": "Ag", "relative_intensity": null, "raman_active": true, "kinetic_energy": "F 100%", "motion": "stretches Ag–F and Ni–F"}, {"frequency_cm-1": 479, "symmetry": "Bu (⊥ b)", "relative_intensity": 75, "raman_active": false, "kinetic_energy": "F 86%", "motion": "stretches Ag–F and Ni–F"}]}}, "ground_state": {"method": "r²SCAN+U", "program": "dft", "energy_above_hull_meV_per_atom": 55, "magnetic_order": "antiferromagnetic"}, "notes_on_the_results": {"notes": ["For one entry of the Born tensor of the site F1, PBEsol+U, on its own structure, gives 2.16 e and HSE06 gives −13.93 e. So large a difference is rare in our runs, and either calculation's Born charges may be far off, as may any figure that rests on them.", "In r²SCAN+U the gap is under 0.3 eV, so the crystal was relaxed again in PBEsol+U, with a U of 5 eV on Ag and 6.2 eV on Ni. These results are for that crystal, and the structure that is given is the one from which it began. The new cell is 0.6% larger, and its gap on the k-mesh is 0.51 eV.", "No line or strength counts as a value, since the structure is unstable.", "The Born charges, as means over directions and each element's atoms, are 1.45 for Ag, 2.50 for Ni and −0.98 for F. A line's dipole needn't follow from the mean Born charges, since their principal values run from −0.33 to 2.96 for Ag, from 1.81 to 3.09 for Ni and from −2.08 to 2.16 for F.", "An imaginary frequency means that in PBEsol+U the crystal would distort along that vibration. Moving the atoms along the vibration at 43i cm⁻¹ would lower the space group to Cm.", "The remaining notes are on the crystal's structure and ground state.", "The crystal has moments on Ag, which has no U, and in our tests on such compounds so narrow a gap in r²SCAN+U was typically a seventh of HSE06's."]}, "run_times": {"this_property": ["PBEsol+U single point, 4 runs (44 atoms, spin-polarised): from 13 s (18 k-points) to 92 s (96 k-points) on 16 vCPUs, summing to 3.1 min.", "PBEsol+U search for the lowest filling of the orbitals (44 atoms, 6 k-points, spin-polarised, light settings): 2.7 min on 16 vCPUs (Intel Xeon).", "PBEsol+U relaxation (44 atoms, 40 k-points, spin-polarised, 11 steps): 2.1 min on 16 vCPUs (Intel Xeon).", "PBEsol+U single point with band energies, 2 runs (44 atoms, 72 k-points, spin-polarised): 2.2 min (bands at 108 k-points) and 3.4 min (bands at 66 k-points) on 16 vCPUs (Intel Xeon).", "PBEsol+U DFPT Γ-point phonons, permittivity and Born charges with their ground state (44 atoms, 72 k-points, further k-points of its own for the field's response, spin-polarised): 40 min on 16 vCPUs (AMD EPYC).", "Together these used 14 vCPU-hours."]}}